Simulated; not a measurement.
{"formula": "LaRh2Sb", "space_group": "Pnma", "property": "plasma frequency and Fermi velocity", "method": {"name": "r²SCAN", "program": "The DFT code and BoltzTraP2 26.3.1", "known_error": "In our tests on 28 metals, its plasma frequencies missed the measured ones by 13% in the median and were mostly too high, most of all in the magnets Fe and FeSn, at 1.7 and 2.6 times the measured."}, "notes": ["BoltzTraP2 interpolated the bands from 728 irreducible k-points. The sums over the Fermi surface are at 300 K, without spin–orbit coupling. The plasma frequency is Drude's, unscreened. All electrons are taken to have one mean free path λ, which isn't calculated. Correlations that make electrons heavier are left out."], "values": {"plasma_frequency_eV": 2.64, "rms_fermi_velocity_1e5_m_per_s": 3.38, "resistivity_times_mean_free_path_1e-16_ohm_m2": 25.9, "lowest_plasma_frequency_eV": 1.79, "highest_plasma_frequency_eV": 3.6, "resistivity_times_mean_free_path_along_best_axis_1e-16_ohm_m2": 15.5, "resistivity_times_mean_free_path_along_worst_axis_1e-16_ohm_m2": 48.0}, "structure": {"cell": {"a": 7.89, "b": 6.917, "c": 6.185}, "sites": [["La", "4c", 0.0347, 0.25, 0.1715], ["Rh", "8d", 0.1655, 0.0488, 0.5878], ["Sb", "4c", 0.3764, 0.25, 0.8299]], "relaxed_in": "r²SCAN", "starting_structure": "a calculated one from the Alexandria database"}, "ground_state": {"method": "r²SCAN", "program": "dft", "energy_above_hull_meV_per_atom": 5, "magnetic_order": "none"}, "notes_on_the_results": {"notes": ["The plasma frequency is 3.60 eV along b, 2.18 along a and 1.79 along c, with a root mean square of 2.64. On their own k-mesh, these sums have 0.49 states per eV and atom at the Fermi level.", "The resistivity times λ is 15.5 × 10⁻¹⁶ Ω m² along b, 33.1 along a and 48.0 along c, with a harmonic mean of 25.9."]}, "run_times": {"this_property": ["r²SCAN single point with band energies, 7 runs (16 atoms, 150 k-points): from 16 s (bands at 54 k-points) to 72 s (bands at 728 k-points) on 16 vCPUs (AMD EPYC), summing to 4.4 min.", "BoltzTraP2, band interpolation and Boltzmann transport, 4 runs (16 atoms): from 4 s (7 bands, 54 irreducible k-points) to 7 s (8 bands, 728 irreducible k-points) on 4 vCPUs (AMD EPYC), summing to 19 s.", "Together these used 71 vCPU-minutes."]}}